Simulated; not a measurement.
{"formula": "CoMn2Ti2S8", "space_group": "C2/m", "property": "lattice thermal conductivity", "of": {"temperature_K": 600}, "method": {"name": "the phonons' Boltzmann equation with three-phonon, four-phonon and isotope scattering but none by electrons or spins, and wave-like tunnelling between branches, on forces from r²SCAN", "program": "The DFT code, phono3py 4.13 and FourPhonon 1.3, with our own scripts for the force constants", "known_error": "In our test on six metals, against the lattice's part in published calculations that have the electrons' scattering, three came within 15% and three were about 2 to 4 times too high, and four carbides and nitrides that we checked for their high values were 4 to 9 times too high."}, "notes": ["The crystal is taken as perfectly ordered, and any mixing of its elements on one kind of site, as in a solid solution, would usually lower the conductivity, and greatly if their masses differ widely.", "The conductivity is a mean over directions, for the perfect lattice as it is at 0 K, whether or not that survives to this temperature.", "The force constants were fitted to the forces in 108 randomly displaced supercells, without the long-range forces of Born charges, which need a gap.", "The forces are those of the ferromagnetic state that was calculated, at 0 K. Heat that the spins carry is left out, and so is their scattering of phonons. That scattering would lower the lattice's part, above all where the spins are disordered.", "In r²SCAN the crystal has no gap, or one of under 0.1 eV. Heat that electrons carry, which is most of a good metal's, is left out, and so is their scattering of phonons. In our test, InAs, InSb and black phosphorus, whose calculated gaps are under 0.1 eV, came within 13% of their measured conductivities. Cu, TiC and θ-TaN came within 15% of the lattice's part in published calculations that have that scattering, but W was 4 times as high. Al was about 2 to 3.5 times as high as published even without it. TiN, HfN, TaC and NbC, which were checked for their high values, were 4 to 9 times as high as published lattice parts.", "The strongest bonds set the cubic forces' share, which says little of a loosely held atom.", "The carriers' medians are weighted by the heat that each mode carries, and that of the free path needn't be the product of the other two. These medians follow whichever modes still carry the heat, so more scattering can raise them.", "The carriers' speed along a direction is only its part that way, and the figures that name no direction are of the mean.", "Branches are counted from the lowest at each wavevector.", "The phonons' mesh has 630 wavevectors, and a listed mode's share of the heat is that of all its equivalent wavevectors together. The modes nearest Γ also stand for the longer waves that the mesh misses, so their shares, and those of the lowest frequencies, depend on the mesh.", "Tunnelling between branches is in the conductivity, and is left out of the shares of the heat and of the medians.", "An element's sites are numbered in the order in which the structure lists them.", "The heat capacity and the diffusivity too are the vibrations' alone.", "The supercells' electrons are smeared by 0.2 eV, which weakens any anomaly that comes from the Fermi surface.", "Wavevectors q are in the reciprocal axes of the conventional cell.", "The remaining notes are on the crystal's structure and ground state.", "Without a U, r²SCAN can turn an insulating sulfide or selenide with moments into a metal, as r²SCAN did GaV₄S₈ in our tests, though most such metals had no gap in HSE06 either.", "r²SCAN can give a metal moments that are too large, or that the real one lacks, and can choose the wrong order."], "caution": "Some of these results are doubtful; see the notes after them.", "structure": {"cell": {"a": 11.128, "b": 6.912, "c": 8.027, "beta": 132.24}, "sites": [["Co", "2a", 0, 0, 0], ["Mn", "4h", 0, 0.2607, 0.5], ["Ti", "4i", 0.2623, 0, 0.0162], ["S", "4i", 0.0261, 0, 0.3254], ["S", "4i", 0.4578, 0, 0.6681], ["S", "8j", 0.2067, 0.2447, 0.17]], "relaxed_in": "r²SCAN", "starting_structure": "a calculated one, made by putting other elements into a structure from the Materials Project or the Crystallography Open Database and relaxing it with the learned potential PET-OMat"}, "values": {"conductivity_W_per_m_K": 1.5, "conductivity_by_axis_W_per_m_K": {"a": 0.99, "b": 2.1, "c": 1.2}, "principal_conductivities_W_per_m_K": [0.97, 1.3, 2.1], "isotopically_pure_conductivity_W_per_m_K": 1.5, "conductivity_in_100_nm_grains_W_per_m_K": 1.3, "conductivity_by_axis_within_one_100_nm_grain_W_per_m_K": {"a": 0.87, "b": 1.9, "c": 1.1}, "frequency_below_which_heat_is_carried_in_100_nm_grains_cm-1": {"50%": 67, "90%": 165}, "percent_of_heat_by_the_lowest_three_branches_in_100_nm_grains": 77, "lattice_thermal_diffusivity_mm2_per_s": 0.63, "isochoric_heat_capacity_MJ_per_m3_K": 2.3, "heat_carriers": {"median_free_path_nm": 7.9, "median_speed_km_per_s": 2.9, "median_lifetime_ps": 2.5, "percent_of_heat_capacity_that_carries_half_the_heat": 0.91}, "heat_carriers_along_the_best_direction": {"median_speed_km_per_s": 2.4, "median_lifetime_ps": 2.0, "percent_of_heat_capacity_that_carries_half_the_heat": 0.75}, "heat_carriers_along_the_worst_direction": {"median_speed_km_per_s": 2.1, "median_lifetime_ps": 3.2, "percent_of_heat_capacity_that_carries_half_the_heat": 0.36}, "frequency_below_which_heat_is_carried_cm-1": {"50%": 62, "90%": 148}, "percent_of_heat_by_frequency_cm-1": {"0 to 25": 10, "25 to 50": 29, "50 to 75": 25, "75 to 100": 16, "100 to 125": 7, "125 to 150": 4, "150 to 175": 2, "175 to 200": 1, "200 to 225": 2, "225 to 250": 2, "over 250": 3}, "percent_of_heat_by_branch": {"1": 22, "2": 28, "3": 30, "4": 3, "5": 2, "6": 1, "7 to 39": 15}, "modes_that_carry_the_most_heat": [{"branch": 3, "at": "q = (0, 1/9, 0)", "equivalent_wavevectors": 2, "frequency_cm-1": 33, "speed_km_per_s": 6.0, "lifetime_ps": 13, "percent_of_heat": 3.7}, {"branch": 3, "at": "q = (0, 1/9, 1/7)", "equivalent_wavevectors": 4, "frequency_cm-1": 54, "speed_km_per_s": 5.2, "lifetime_ps": 4.5, "percent_of_heat": 2.2}, {"branch": 3, "at": "q = (1/5, 1/9, −1/7)", "equivalent_wavevectors": 4, "frequency_cm-1": 46, "speed_km_per_s": 5.4, "lifetime_ps": 4.6, "percent_of_heat": 2.1}, {"branch": 3, "at": "q = (1/5, 0, −1/7)", "equivalent_wavevectors": 2, "frequency_cm-1": 32, "speed_km_per_s": 4.7, "lifetime_ps": 9.5, "percent_of_heat": 2.1}, {"branch": 2, "at": "q = (1/5, 1/9, −1/7)", "equivalent_wavevectors": 4, "frequency_cm-1": 26, "speed_km_per_s": 3.1, "lifetime_ps": 13, "percent_of_heat": 2.0}, {"branch": 3, "at": "q = (1/5, 1/9, 0)", "equivalent_wavevectors": 4, "frequency_cm-1": 49, "speed_km_per_s": 5.0, "lifetime_ps": 3.8, "percent_of_heat": 1.7}, {"branch": 2, "at": "q = (1/5, 0, 0)", "equivalent_wavevectors": 2, "frequency_cm-1": 25, "speed_km_per_s": 3.0, "lifetime_ps": 16, "percent_of_heat": 1.7}, {"branch": 3, "at": "q = (0, 0, 1/7)", "equivalent_wavevectors": 2, "frequency_cm-1": 44, "speed_km_per_s": 5.2, "lifetime_ps": 5.2, "percent_of_heat": 1.6}], "heat_capacity_weighted_anharmonic_linewidth_percent_of_frequency": 7.6, "cubic_forces_at_classical_thermal_displacements_percent_of_harmonic": 27, "four_phonon_percent_of_heat_carrying_phonons_scattering": 11, "tunnelling_percent_of_conductivity": 29}, "ground_state": {"method": "r²SCAN", "program": "dft", "energy_above_hull_meV_per_atom": 60, "magnetic_order": "ferromagnetic"}, "notes_on_the_results": {"notes": ["The direction of the lowest principal value lies 13° from a.", "The conductivity would be 9% higher without four-phonon scattering, and unchanged in the relaxation-time approximation.", "Our own correction for the longest sound waves, which phono3py's mesh samples poorly, gives 9% of the conductivity.", "The grains' walls are taken to scatter every phonon. The conductivity in grains includes 0.42 W/(m K) of tunnelling, which was calculated again with the walls' scattering added to the modes' widths. The values by axis within one grain include tunnelling.", "Tunnelling isn't calculated again for the mean values without four-phonon scattering and with one isotope of each element, but is held at 0.42 W/(m K).", "By the fitted force constants, the lowest optical mode at Γ is 93 cm⁻¹, moving the atoms mostly along b, with 74% of its kinetic energy on Ti, 12% on Mn and 12% on S; and the lowest mode of the waves that double the cell, at q = (0, 0, 1/2), is 53 cm⁻¹, moving the atoms mostly along b, with 68% of its kinetic energy on Ti, 21% on S (18% on S3) and 11% on Co. A mode can be low because its atoms are heavy, so these shares needn't show which atom is held most loosely. But a separate calculation by frozen waves gave 39 cm⁻¹ for the lowest mode of the waves that double the cell. So at least one of the two calculations is off there, and the conductivity may be too.", "At 600 K its phonons are strongly damped. Heat then also shifts their frequencies, which is left out, and can change the value by a third or more.", "A separate calculation of its harmonic spectrum, by frozen waves, found no imaginary mode at its own wavevectors."]}, "run_times": {"this_property": ["Drawing of randomly displaced supercells: 2 s on 4 vCPUs (AMD EPYC).", "r²SCAN single point, 112 runs (spin-polarised): from 32 s (39 atoms, 24 k-points) to 3.7 min (65 atoms, 60 k-points) on 16 vCPUs, summing to 2.2 h.", "phono3py and FourPhonon, phonon Boltzmann transport with three-phonon scattering and randomly sampled four-phonon processes, after a fit of force constants to given forces (13 atoms, 630 three-phonon q-points): 8.1 min on 16 vCPUs (AMD EPYC).", "Together these used 37 vCPU-hours."]}}